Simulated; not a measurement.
{"formula": "Hf3CoCu2Al3", "space_group": "P-62m", "property": "relaxed structure and formation energy", "method": {"name": "r²SCAN", "program": "dft", "known_error": "On alloys and other crystals with few anions or none in our tests, it missed measured formation enthalpies by 0.05 eV per atom and volumes by 1.5% on average. Its competing phases and elements may have used any of our builds. Put on one zero, their energies agreed within 0.13 meV per atom in nine of ten, but about one magnetic run in fifty ended in another state."}, "notes": ["A learned potential took the relaxation's first steps, and DFT finished it. No distortion of lower symmetry was looked for, except any that an order of spins or orbitals brings, so the crystal may be unstable against one.", "The values with spin–orbit coupling rest on a further run, with no atom moved. All the others leave it out.", "The hull is built from a list of measured and predicted phases of these elements, in the same method. Most of those were relaxed by a learned potential and then loosely by DFT, which in a few left the potential's cell as it was.", "In our tests the cohesive energies of 22 transition metals missed by 0.4 eV per atom on average, and a compound carries its elements' errors in proportion.", "The states at the Fermi level are averaged over about 0.1 eV.", "Our list of phases has no other structure of this formula, so none was compared.", "r²SCAN puts the magnetic metals Cr, Fe and Co too low in energy beside many of their compounds, so one that has been made can seem unstable, most of all where that element is among its competing phases. In our tests, the formation energies of CoSb, Co₂P, Zr₂Co, HfCo₂, FeGe, FeSi and Cr₃Si lay about 0.1 to 0.2 eV per atom above measured ones, but those of Pt's alloys with Cr or Fe (CrPt₃, FePt, FePt₃ and Fe₃Pt) lay about as far below."], "values": {"formation_energy_eV_per_atom": -0.483, "energy_above_hull_meV_per_atom": 0, "cohesive_energy_eV_per_atom": 5.19, "band_gap_eV": 0.0, "states_at_fermi_level_per_eV_per_atom": 0.58, "unenhanced_sommerfeld_coefficient_mJ_per_K2_per_mol_of_atoms": 1.36, "density_g_per_cm3": 9.38, "volume_Å3_per_atom": 15.78, "magnetic_order": "none", "formation_energy_with_spin_orbit_eV_per_atom": -0.484, "band_gap_with_spin_orbit_eV": 0.0, "states_at_fermi_level_with_spin_orbit_per_eV_per_atom": 0.59, "dimensions_of_bonding": 3, "is_polar": false, "nearest_neighbours_Å": {"Cu–Al": 2.48, "Co–Al": 2.53, "Hf–Co": 2.61}, "neighbours": {"Hf": "1 Co at 2.61 Å, 4 Cu at 2.79 Å, 6 Al (2 at 3.01 and 4 at 3.03 Å) and 4 Hf at 3.36 Å", "Co": "6 Al at 2.53 Å and 3 Hf at 2.61 Å", "Cu": "3 Al at 2.48 Å and 6 Hf at 2.79 Å", "Al": "2 Cu at 2.48 Å, 2 Co at 2.53 Å, 2 Al at 2.68 Å and 6 Hf (2 at 3.01 and 4 at 3.03 Å)"}, "shortest_distances_of_other_pairs_Å": {"Cu–Cu": 3.7}, "lowest_mixture_of_other_formulas": [{"formula": "HfCuAl", "space_group": "P-62m", "share_of_atoms": 0.633, "formation_energy_eV_per_atom": -0.441, "structure_is_from": "Alexandria"}, {"formula": "Co2HfAl", "space_group": "Fm-3m", "share_of_atoms": 0.222, "formation_energy_eV_per_atom": -0.554, "structure_is_from": "the Materials Project"}, {"formula": "Hf4Al3", "space_group": "P6/mmm", "share_of_atoms": 0.078, "formation_energy_eV_per_atom": -0.446, "structure_is_from": "the Materials Project"}, {"formula": "Hf2CuAl3", "space_group": "R-3m", "share_of_atoms": 0.067, "formation_energy_eV_per_atom": -0.502, "structure_is_from": "the Materials Project"}], "energy_above_that_mixture_meV_per_atom": -13}, "structure": {"cell": {"a": 6.402, "c": 4.002}, "sites": [["Hf", "3f", 0.4081, 0, 0], ["Co", "1a", 0, 0, 0], ["Cu", "2d", "1/3", "2/3", 0.5], ["Al", "3g", 0.7586, 0, 0.5]], "relaxed_in": "r²SCAN", "before_relaxation": {"source": "a guess, made by putting other elements into another crystal's structure, and relaxing or resizing it with learned potentials", "space_group": "P-62m", "cell": {"a": 6.428, "c": 3.934}, "sites": [["Hf", "3f", 0.4115, 0, 0], ["Co", "1a", 0, 0, 0], ["Cu", "2d", "1/3", "2/3", 0.5], ["Al", "3g", 0.7586, 0, 0.5]]}}, "notes_on_the_results": {"notes": ["The formation energy is relative to hcp Hf, ferromagnetic fcc Co (lower in r²SCAN than its usual form), fcc Cu and fcc Al.", "The relaxed crystal is itself among the listed phases, one built by analogy with a form of Hf₃NiCu₂Al₃.", "No lower state came from starting with parallel or opposed spins."]}, "run_times": {"relaxation_and_ground_state": ["The learned potential PET-OMat, first guess at the structure, which DFT may not use (9 atoms): 16 s on 4 vCPUs (AMD EPYC).", "r²SCAN single point, 8 runs: from 12 s (9 atoms, 324 k-points, spin-polarised, light settings) to 51 s (18 atoms, 180 k-points, spin-polarised, light settings) on 4 vCPUs (AMD EPYC), summing to 3.1 min.", "r²SCAN single point, 2 runs (18 atoms, spin-polarised, light settings): 33 s (180 k-points) and 33 s (162 k-points) on 16 vCPUs (AMD EPYC).", "r²SCAN relaxation (9 atoms, 360 k-points, 5 steps): 15 s on 4 vCPUs (AMD EPYC).", "r²SCAN single point with band energies (9 atoms, 360 k-points, bands at 134 k-points): 17 s on 4 vCPUs (AMD EPYC).", "r²SCAN single point with density of states (9 atoms, 175 k-points, 1,400-point k-mesh for the density of states): 20 s on 4 vCPUs (AMD EPYC).", "r²SCAN+SOC single point with density of states (9 atoms, 175 k-points, 1,400-point k-mesh for the density of states): 24 s on 16 vCPUs (AMD EPYC).", "Together these used 41 vCPU-minutes."]}}